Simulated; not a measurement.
{"formula": "As2Te3", "space_group": "C2/m", "property": "a dopant's or impurity's charge states, levels and formation energy", "of": {"defect": "interstitial N"}, "series": ["Guests between the atoms in As2Te3 (C2/m)", "N between the atoms in different crystals"], "results": {"r²SCAN+rVV10": {"method": {"name": "r²SCAN+rVV10 supercell at one k-point, searched from several starting structures in PBEsol, corrected for its size, and set against HSE06's band edges", "program": "VASP 6.6.1 for the supercells and the alignment of the band edges, and our DFT code for the host's permittivities, gap in HSE06 and competing phases, with our own scripts for the search, the relaxations and the size correction", "known_error": "As it's run here, against 10 measured levels of interstitials (all in Si or Ge), this method was 0.08 eV off on average, or 7% of the gap (18% at worst), where guessing mid-gap is 27% off. Any that it didn't find in the gap (2) count as at its edge. That passed our mark. For impurities of all sorts it missed our pass mark in Ge, since it lacked over a fifth of the levels and it often mistook the change from one guest to another: 29 levels were 24% of the gap off on average, and mostly too high. The tests of the method as it's run here weren't blind: the calculation, and our rules for which values count, were refined after results on those cases had been seen, though nothing was fitted to them. Formation energies were checked only for 8 interstitial 3d metals in Si, and were 0.43 eV (16%) from measured ones on average, and mostly too low.", "formation_energies": "They are VASP's, and aren't shifted to our DFT code's, since no repeat in that code gave one. Only one of the host's elements is set by our DFT code's formation energy of the host. VASP's PAW files here are lighter, and on 247 binary compounds such files' formation energies differed from our DFT code's by 2% on average, but by up to 0.6 eV an ion in oxides."}, "values": {"stable_charges": null, "transition_levels": null, "formation_energy_with_fermi_level_at_valence_band_top_eV": null, "formation_energy_with_fermi_level_in_mid_gap_eV": null}}, "HSE06": {"method": {"name": "HSE06 supercell at one k-point, with the atoms relaxed from where r²SCAN+rVV10 left them after a search in PBEsol, and corrected for its size", "program": "Our DFT code, after the semilocal runs in VASP 6.6.1, with our own scripts for the search, the relaxations and the size correction", "known_error": "As it's run here, against 9 measured levels of interstitials (all in Si or Ge), this method was 0.13 eV off on average, or 12% of the gap (28% at worst), where guessing mid-gap is 26% off. Any that it didn't find in the gap (2) count as at its edge. That missed our pass mark, since it lacked over a fifth of the levels. It gave no value for 1 more. For impurities of all sorts it missed our pass mark in Ge, since it lacked over a fifth of the levels and it often mistook the change from one guest to another: 30 levels were 24% of the gap off on average, and mostly too high. The tests of the method as it's run here weren't blind: the calculation, and our rules for which values count, were refined after results on those cases had been seen, though nothing was fitted to them."}, "values": {"stable_charges": null, "transition_levels": null}}, "DD-RSH-CAM": {"method": {"name": "DD-RSH-CAM supercell at one k-point, with the atoms relaxed from where r²SCAN+rVV10 left them after a search in PBEsol, and corrected for its size", "program": "Our DFT code, after the semilocal runs in VASP 6.6.1, with our own scripts for the search, the relaxations and the size correction", "known_error": "As it's run here, against 9 measured levels of interstitials (all in Si or Ge), this method was 0.23 eV off on average, or 20% of the gap (54% at worst), and mostly too high, where guessing mid-gap is 26% off. Any that it didn't find in the gap (2) count as at its edge. That missed our pass mark, since it lacked over a fifth of the levels. It gave no value for 1 more. For impurities of all sorts it missed our pass mark in Ge, since it lacked over a fifth of the levels and it often mistook the change from one guest to another: 30 levels were 23% of the gap off on average, and mostly too high. The tests of the method as it's run here weren't blind: the calculation, and our rules for which values count, were refined after results on those cases had been seen, though nothing was fitted to them."}, "values": {"stable_charges": null, "transition_levels": null}}}, "explaining_quantities": {"about": "These are for the first supercell, and the charges that came out stable, except those whose energy is only an estimate. Each functional relaxes from the last one's structure, and stops once it's predicted to gain under 8 meV more (16 in r²SCAN, after its first step), so distances may be a few hundredths of an Å off its own minimum, or still the last one's. One k-point can split bonds that should be equal, by as much as 6% for a soft centre in a narrow gap, and so a splitting of that size doesn't show a real distortion. A guest's move off its site may be false too. Orbitals are Kohn–Sham ones at the supercell's one k-point, which misses the band edges, and count from that functional's own valence-band top with no correction for the cell's charge, so they aren't transition levels. The nearest atoms needn't all be bonded.", "host_band_edges_on_r²SCAN+rVV10's_structure_with_the_mean_potentials_aligned": {"r²SCAN+rVV10": {"valence_band_top_eV": 0.0, "conduction_band_bottom_eV": 0.52}, "HSE06": {"conduction_band_bottom_eV": 0.61}}, "r²SCAN+rVV10": {"moments_and_shares": "within VASP's atomic spheres", "by_charge": {"+1": {"is_settled": false, "nearest_atoms_Å": {"As": [3.01], "Te": [2.11]}, "largest_move_of_a_host_atom_Å": 1.06, "the_cell's_moment_μB": 0, "highest_filled_orbital": {"eV": -0.1, "percent_on_the_guest": 2}, "lowest_empty_orbital": {"eV": 0.32, "percent_on_the_guest": 2}}, "-1": {"is_settled": false, "nearest_atoms_Å": {"As": [2.67, 3.26], "Te": [2.01]}, "largest_move_of_a_host_atom_Å": 0.48, "the_cell's_moment_μB": 0, "highest_filled_orbital": {"eV": -0.1, "percent_on_the_guest": 2}, "lowest_empty_orbital": {"eV": 0.78, "percent_on_the_guest": 1}}}}, "HSE06": {"moments_and_shares": "Hirshfeld's and Voronoi's, in our DFT code", "by_charge": {"+1": {"is_settled": false, "nearest_atoms_Å": {"As": [3.06], "Te": [2.12]}, "largest_move_of_a_host_atom_Å": 1.04, "the_cell's_moment_μB": 0, "highest_filled_orbital": {"percent_on_the_guest": 1}, "lowest_empty_orbital": {"eV": 0.69, "percent_on_the_guest": 2}}, "-1": {"is_settled": false, "nearest_atoms_Å": {"As": [2.86, 3.28], "Te": [1.96]}, "largest_move_of_a_host_atom_Å": 0.5, "the_cell's_moment_μB": 0, "highest_filled_orbital": {"percent_on_the_guest": 2}, "lowest_empty_orbital": {"eV": 1.14, "percent_on_the_guest": 1}}}}, "DD-RSH-CAM": {"moments_and_shares": "Hirshfeld's and Voronoi's, in our DFT code", "by_charge": {"+1": {"is_settled": false, "nearest_atoms_Å": {"As": [3.07], "Te": [2.11]}, "largest_move_of_a_host_atom_Å": 1.03, "the_cell's_moment_μB": 0, "highest_filled_orbital": {"percent_on_the_guest": 1}, "lowest_empty_orbital": {"eV": 0.52, "percent_on_the_guest": 2}}, "-1": {"is_settled": false, "nearest_atoms_Å": {"As": [2.87, 3.26], "Te": [1.97]}, "largest_move_of_a_host_atom_Å": 0.53, "the_cell's_moment_μB": 0, "highest_filled_orbital": {"percent_on_the_guest": 2}, "lowest_empty_orbital": {"eV": 1.01, "percent_on_the_guest": 1}}}}}, "structure": {"host": {"relaxed_in": "r²SCAN+rVV10", "relaxed_by": "our DFT code", "cell": {"a": 14.613, "b": 4.022, "c": 9.989, "beta": 94.73}, "sites": [["As", "4i", 0.1175, 0, 0.4386], ["As", "4i", 0.2951, 0, 0.8586], ["Te", "4i", 0.1283, 0, 0.9679], ["Te", "4i", 0.2785, 0, 0.3361], ["Te", "4i", 0.4653, 0, 0.7121]], "starting_structure": "a measured one from the Crystallography Open Database"}, "defect_in_r²SCAN+rVV10": {"supercell_vectors_Å": [[-0.856, 0.0, 9.952], [7.307, -10.054, 0.024], [7.307, 10.054, 0.024]], "the_16_nearest_atoms_from_the_guest_by_charge_Å": {"+1, not settled": [["As", 1.65, 0.26, -0.89], ["As", 0.07, -1.46, 1.2], ["Te", -1.69, 0.87, -0.92], ["As", 0.09, 2.44, 1.76], ["Te", 2.66, -1.87, 0.5], ["Te", 2.57, 2.43, 0.63], ["Te", 0.49, 2.16, -2.87], ["Te", 0.67, -1.64, -3.2], ["Te", -1.01, -3.59, -0.29], ["Te", 0.79, 0.38, 3.63], ["Te", -2.71, -1.65, 2.79], ["As", 1.46, -3.73, -1.46], ["Te", -3.09, -1.73, -2.64], ["Te", -1.06, 4.32, -0.13], ["Te", -2.72, 2.35, 2.88], ["As", -1.74, 0.32, 4.34]], "-1, not settled": [["As", 1.05, -1.39, 0.33], ["Te", -0.1, 1.19, -1.62], ["As", -2.17, -0.84, 1.31], ["As", 0.95, 3.12, -0.1], ["Te", -1.05, 1.0, 2.97], ["Te", 0.14, -3.24, -1.48], ["Te", 3.48, -1.01, -0.74], ["Te", -3.51, 0.99, -0.73], ["Te", 2.82, 0.99, 2.45], ["As", 2.75, 0.99, -2.72], ["As", -2.03, 3.05, 1.57], ["Te", -1.04, -3.0, 2.92], ["Te", -1.79, -1.05, -3.86], ["Te", 3.49, 3.0, -0.72], ["Te", -3.54, -3.07, -0.8], ["Te", 2.76, -3.09, 2.53]]}}}, "notes": {"on all the methods": ["Charges from +1 to −3 were calculated, in a supercell of 50 atoms whose images lie 10.0 Å apart. There, at one mean-value k-point, away from Γ, VASP relaxed 46 defect structures with PBEsol, and then, with r²SCAN+rVV10, the best at each charge that the defect held. A relaxation stops, often at its first step in the second functional, once it is predicted to gain under 4 meV more in the first or 8 meV in the second (16 after its first step), and that gain is counted. One that runs out of steps may have up to 50 meV left. The size correction (after Kumagai and Oba) uses a static permittivity of 21 to 140 by axis.", "At a charge of +1, −1 and −3 at least one starting structure didn't settle, or moved atoms too far out for this cell, and is left out.", "Only its likeliest places were calculated, so a lower one may have been missed.", "A guest that takes a host atom's site, and leaves that atom between the others, can count as this defect too, but the search often misses such forms. The values aren't compared with those of the two as separate defects, which may cost less.", "Only the nearest neighbours are listed, so longer bonds may be left out.", "Every value leaves out spin–orbit coupling, which in r²SCAN+rVV10 narrows the host's gap by 0.14 eV (26%).", "The host was relaxed with its symmetry kept. On a coarser k-mesh that both codes took, VASP's gap with the supercell's PAW files differs from our DFT code's in HSE06 by −0.042 eV (−5.5%), and in DD-RSH-CAM by −0.019 eV (−3.1%). The conduction-band bottom is set by our DFT code's gap, so depths below it from VASP's cells would change by as much against VASP's own.", "DD-RSH-CAM's share of exact exchange comes from the electronic permittivity in r²SCAN, and wasn't made self-consistent. Fitted to the screening in the random-phase approximation on r²SCAN's bands, its inverse range is 1.20 Å⁻¹.", "The search can miss a lower structure. In the quickest 59 settled defects of a random sample, twelve further random starting structures at each charge that they held lowered the least energy at some Fermi level by over 0.1 eV in 8, in r²SCAN's first supercell, and by up to 1.3 eV (26% of that gap). This record's search had no such random structures.", "These energies are the first supercell's alone, at one k-point. ", "To scale any error here, 0.1 eV is 13% of this crystal's gap in HSE06. The tests and other runs of ours that the methods' notes cite mostly used earlier builds of the programs."], "on r²SCAN+rVV10": ["The band edges are HSE06's, by our DFT code, 0.8 eV apart, with the top placed by VASP. Aligned by the mean electrostatic potential, HSE06's valence-band top lies 0.15 eV below r²SCAN+rVV10's, and its conduction-band bottom 0.09 eV above r²SCAN+rVV10's, whose gap is 0.52 eV with the supercell's settings. Unless it is said below, a deep level stays put while those edges move, so its depth changes by that edge's shift.", "The defect's levels aren't settled, since at a charge of −3 a rearrangement reached the far half of the cell. Started from the same rearrangement, the perfect supercell gains nothing that matters in PBEsol, so the rearrangement is the defect's own, and reaches too far for this cell.", "The study goes on without counting those runs of the defect, so none of the numbers below is settled. That leaves no calculated state at a charge of −3, though one there may be stable. It may lie far lower, so any formation energy below may be far too high, and any charge beyond those that were calculated is a guess. As the Fermi level rises through the gap, the defect's charge goes from +1 to −1. (+1/−1) lies 0.25 eV above the valence-band top and 0.51 eV below the conduction-band bottom. It takes more than one electron at once, but there the charge 0 lies 0.09 eV higher, so near that a negative U isn't shown.", "Formation energy, not settled: 2.84 eV with the Fermi level in mid-gap (2.71 eV at the valence-band top and 2.46 eV at the conduction-band bottom), under the conditions of growth that favour the defect most, with a chemical potential, counted from the element at 0 K, of −1.03 eV for N, in equilibrium with N₂ gas at 1000 K and 1 bar.", "At a charge of +1 the defect can capture an electron from the conduction-band bottom, which frees 0.42 eV. Its luminescence isn't settled, since its levels aren't, so these numbers are only for information. The atoms then move, by 5.5 amu^½ Å in mass-weighted distance, and give 0.13 eV to phonons, so the emission peaks at 0.29 eV. Of that relaxation, 0.02 eV is the correction for the cell's size, mostly for the ions' polarisation beyond it. The motion and its forces are only those within the cell. By the forces that set off that motion, the phonons' mean energy is 22 meV, and so the Huang–Rhys factor is 5.7. That makes the band 0.12 eV wide at half its height in the cold, and 0.20 eV at 300 K. The two states' parabolas cross 0.17 eV up, which is the classical barrier to capture without light. Any error in HSE06's gap passes into these energies. This capture is at the level (+1/0), 0.34 eV above the valence-band top and 0.42 eV below the conduction-band bottom. That isn't among the levels above, since the state at a charge of 0 misses being stable by 0.09 eV where it comes nearest. In that state, with one unpaired electron and 31% of the atoms' spin on one Te, it has 2 As at 1.90 Å and 1 Te at 2.09 Å, and one Te atom has moved 1.0 Å away from it, and two Te have formed a bond of 3.06 Å.", "These further numbers aren't settled. A state at a charge of −3 isn't counted, since a rearrangement reached the far half of the cell. If it is counted, then by r²SCAN+rVV10's own states, at +1, 0, −1 and −3, (−1/−3) lies 0.23 eV below the conduction-band bottom. In PBEsol the perfect supercell rearranges too, and falls by 0.13 eV, so a rearranged cell's energy may include a gain that isn't the defect's.", "The chemical potentials rest on energies at 0 K in r²SCAN+rVV10, by our DFT code, of the elements, the host and any competing phases, each relaxed within its symmetry and searched for lower magnetic states in small cells. Those phases were picked from lists of known and predicted crystals by earlier calculations and learned potentials' estimates, so one may have been missed. Unmeasured cells that seem to be only the host with a little of the guest weren't counted."], "on HSE06": ["The defect's levels aren't settled, since at a charge of −3 a rearrangement reached the far half of the cell. Started from the same rearrangement, the perfect supercell gains nothing that matters in PBEsol, so the rearrangement is the defect's own, and reaches too far for this cell. The study goes on without counting those runs of the defect, so none of the numbers below is settled. That leaves no calculated state at a charge of −3, though one there may be stable. It may lie far lower, so any formation energy below may be far too high, and any charge beyond those that were calculated is a guess.", "Our DFT code then relaxed the perfect cell and four of the defect's structures in HSE06, on the same lattice but without dispersion forces. The perfect cell's atoms moved by up to 0.03 Å, which gained 0.08 eV, and the defect's structures were given the same moves beforehand. The valence-band top and the gap of 0.73 eV are HSE06's by our DFT code for the crystal's own cell, whose atoms were relaxed likewise, but on a k-mesh and with its symmetry kept. That narrowed the gap by 0.03 eV.", "At each structure's end our DFT code searched for a lower electronic state, with the net spin free. The atoms were held in that search, so it can miss a state that is lower only once they have moved. For the states that count it found none more than 0.03 eV lower.", "As the Fermi level rises through the gap, the defect's charge goes from +1 to −1. (+1/−1) lies 0.23 eV above the valence-band top and 0.50 eV below the conduction-band bottom. It takes more than one electron at once (negative U), and there the charge 0 lies 0.15 eV higher.", "Counting from the valence-band top, the study from r²SCAN+rVV10's energies, in HSE06's gap of 0.76 eV on r²SCAN's structure, has (+1/−1) at 0.25 eV.", "The defect's own relaxation in HSE06 gained 0.10 eV at +1, 0.07 eV at 0 and 0.08 eV at −1.", "At a charge of 0 the defect can capture a hole from the valence-band top, which frees 0.38 eV. Its luminescence isn't settled, since its levels aren't, so these numbers are only for information. The atoms then move, by 6.9 amu^½ Å in mass-weighted distance, and give 0.23 eV to phonons, so the emission peaks at 0.15 eV. Of that relaxation, 0.03 eV is the correction for the cell's size, mostly for the ions' polarisation beyond it. The motion and its forces are only those within the cell. By the forces that set off that motion, the phonons' mean energy is 13 meV, and so the Huang–Rhys factor is 19. That makes the band 0.13 eV wide at half its height in the cold, and 0.26 eV at 300 K. The two states' parabolas cross 0.02 eV up, which is the classical barrier to capture without light. Any error in HSE06's gap passes into these energies. This capture is at the level (+1/0), 0.38 eV above the valence-band top and 0.35 eV below the conduction-band bottom. That isn't among the levels above, since the state at a charge of 0 misses being stable by 0.15 eV where it comes nearest.", "These further numbers aren't settled. A state at a charge of −3 isn't counted, since a rearrangement reached the far half of the cell before the hybrid's own relaxation. If it is counted, then by HSE06's own states, at +1, 0, −1 and −3, (−1/−3) lies 0.25 eV below the conduction-band bottom. In PBEsol the perfect supercell rearranges too, and falls by 0.13 eV, so a rearranged cell's energy may include a gain that isn't the defect's."], "on DD-RSH-CAM": ["The defect's levels aren't settled, since at a charge of −3 a rearrangement reached the far half of the cell. Started from the same rearrangement, the perfect supercell gains nothing that matters in PBEsol, so the rearrangement is the defect's own, and reaches too far for this cell. The study goes on without counting those runs of the defect, so none of the numbers below is settled. That leaves no calculated state at a charge of −3, though one there may be stable. It may lie far lower, so any formation energy below may be far too high, and any charge beyond those that were calculated is a guess.", "Our DFT code then relaxed the perfect cell and four of the defect's structures in DD-RSH-CAM, on the same lattice but without dispersion forces. The perfect cell's atoms moved by up to 0.02 Å, which gained 0.02 eV, and the defect's structures were given the same moves beforehand. The valence-band top and the gap of 0.60 eV are DD-RSH-CAM's by our DFT code for the crystal's own cell, whose atoms were relaxed likewise, but on a k-mesh and with its symmetry kept. That hardly changed the gap. DD-RSH-CAM's share of exact exchange falls from 100% at short range to 3% at long range, which is the inverse of the crystal's electronic permittivity, and is half way between at 0.4 Å.", "At each structure's end our DFT code searched for a lower electronic state, with the net spin free. The atoms were held in that search, so it can miss a state that is lower only once they have moved. For the states that count it found none more than 0.03 eV lower.", "As the Fermi level rises through the gap, the defect's charge goes from +1 to −1. (+1/−1) lies 0.17 eV above the valence-band top and 0.44 eV below the conduction-band bottom. It takes more than one electron at once (negative U), and there the charge 0 lies 0.13 eV higher.", "Counting from the valence-band top, the study from r²SCAN+rVV10's energies, in HSE06's gap of 0.8 eV, has (+1/−1) at 0.25 eV. That puts (+1/−1) 0.51 eV below HSE06's conduction-band bottom.", "The defect's own relaxation in DD-RSH-CAM gained 0.06 eV at +1, 0.05 eV at 0 and 0.08 eV at −1.", "At a charge of +1 the defect can capture an electron from the conduction-band bottom, which frees 0.31 eV. Its luminescence isn't settled, since its levels aren't, so these numbers are only for information. The atoms then move, by 6.7 amu^½ Å in mass-weighted distance, and give 0.16 eV to phonons, so the emission peaks at 0.14 eV. Of that relaxation, 0.03 eV is the correction for the cell's size, mostly for the ions' polarisation beyond it. The motion and its forces are only those within the cell. By the forces that set off that motion, the phonons' mean energy is 15 meV, and so the Huang–Rhys factor is 11. That makes the band 0.11 eV wide at half its height in the cold, and 0.22 eV at 300 K. The two states' parabolas cross 0.03 eV up, which is the classical barrier to capture without light. Any error in DD-RSH-CAM's gap passes into these energies. This capture is at the level (+1/0), 0.30 eV above the valence-band top and 0.31 eV below the conduction-band bottom. That isn't among the levels above, since the state at a charge of 0 misses being stable by 0.13 eV where it comes nearest.", "These further numbers aren't settled. A state at a charge of −3 isn't counted, since a rearrangement reached the far half of the cell before the hybrid's own relaxation. If it is counted, then by DD-RSH-CAM's own states, at +1, 0, −1 and −3, (−1/−3) lies 0.17 eV below the conduction-band bottom. In PBEsol the perfect supercell rearranges too, and falls by 0.13 eV, so a rearranged cell's energy may include a gain that isn't the defect's."]}, "run_times": ["HSE06 single point, with a search for lower states, in our DFT code, 2 runs (50 to 51 atoms): 314 to 903 s each on 8 vCPUs (AMD EPYC, Intel Xeon).", "HSE06 relaxation, with a search for lower states, in our DFT code, 6 runs (50 to 51 atoms): 913 to 4,042 s each on 8 vCPUs (AMD EPYC, Intel Xeon).", "HSE06 band edges of the host in our DFT code, 2 runs (10 atoms): 39 to 139 s each on 16 vCPUs (AMD EPYC, Intel Xeon).", "HSE06 relaxation of the host's own cell in our DFT code (10 atoms): 131 s on 8 vCPUs (Intel Xeon).", "DD-RSH-CAM single point, with a search for lower states, in our DFT code, 2 runs (50 to 51 atoms): 661 to 714 s each on 8 vCPUs (AMD EPYC, Intel Xeon).", "DD-RSH-CAM relaxation, with a search for lower states, in our DFT code, 6 runs (50 to 51 atoms): 933 to 3,970 s each on 8 vCPUs (AMD EPYC, Intel Xeon).", "DD-RSH-CAM band edges of the host in our DFT code, 2 runs (10 atoms): 56 to 156 s each on 16 vCPUs (AMD EPYC, Intel Xeon).", "DD-RSH-CAM relaxation of the host's own cell in our DFT code (10 atoms): 118 s on 8 vCPUs (Intel Xeon)."]}